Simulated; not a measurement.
{"formula": "La2PtO4", "space_group": "Cmce", "property": "orbital make-up of the electronic states", "method": {"name": "r²SCAN, with Löwdin's projections of the states", "program": "our DFT code", "known_error": "In our tests on 61 crystals, our DFT code and VASP agreed within 0.05 eV on a centre and 1 point on a share nine times in ten, but another choice of orbitals often changes a share by 10 to 60% of itself, and typically moves a centre by 0.1 eV, or by 0.3 for an early metal's d and 0.7 for a metal's p."}, "notes": ["Our DFT code projects the states on free atoms' orbitals, made orthogonal by Löwdin's method, and our own script averages over energy, so counts and shares are approximate.", "A shell's centre is the mean energy of the middle 80% of its filled states, over all its element's atoms, and its marks are the means around their 10% and 90% points. Its count includes its share of the bonds, so a formally empty shell has one too.", "What a shell has below the lowest energy that is counted, as in the 2s bands of N, O and F, is left out, so its count can be short.", "Energies are from the valence-band top, and states are counted down to −12 eV. A shell may have gaps between its marks, so its centre is a mean and needn't be a level. Weight in a distant band can pull a mark far out, and the centre too.", "The shares of the highest filled and the lowest empty state are means over any states that are degenerate with them. Those within 0.3 eV can differ, since a flatter band nearby can outweigh that state.", "The rest of the states lies in shells that aren't named, such as most elements' outer s, or in no orbital, as between the atoms. Most metals' empty p shells aren't projected on, so their neighbours' counts and shares take in part of that weight.", "The d shell of La is wide enough to take in part of the neighbours' states, so its weight in the filled states can be too high.", "The f shell of La is empty in the free atom, so its count is mixed in from other states, and its weight in the filled states depends much on the projection.", "These states are calculated without spin–orbit coupling, which would split Pt 5d.", "The remaining notes are on the crystal's structure and ground state.", "With spin–orbit coupling a gap in r²SCAN is usually too narrow, so it needn't be nearer the real one than the gap without."], "caution": "The crystal's structure or ground state is in some doubt; see the notes after the results.", "structure": {"cell": {"a": 13.118, "b": 5.709, "c": 5.706}, "sites": [["La", "8d", 0.3454, 0, 0], ["Pt", "4a", 0, 0, 0], ["O", "8e", 0.25, 0.2427, 0.25], ["O", "8f", 0, 0.1941, 0.6941]], "relaxed_in": "r²SCAN", "starting_structure": "a calculated one from the Alexandria database"}, "values": {"filled_shells": {"La 5d": {"electrons_per_atom": 1.2, "centre_eV": -2.86, "lower_mark_eV": -4.7, "upper_mark_eV": -1.6}, "La 4f": {"electrons_per_atom": 0.2, "centre_eV": -1.92, "lower_mark_eV": -3.4, "upper_mark_eV": -0.9}, "Pt 5d": {"electrons_per_atom": 8.3, "centre_eV": -2.53, "lower_mark_eV": -5.7, "upper_mark_eV": -0.5}, "O 2p": {"electrons_per_atom": 4.8, "centre_eV": -2.78, "lower_mark_eV": -5.5, "upper_mark_eV": -1.0}}, "shares_within_0.3_eV_of_the_valence_band_top_percent": {"Pt 5d": 53, "O 2p": 43, "La 5d": 2, "La 4f": 1, "the rest": 1}, "shares_within_0.3_eV_of_the_conduction_band_bottom_percent": {"Pt 5d": 61, "O 2p": 26, "La 5d": 3, "the rest": 9}, "shares_of_the_highest_filled_state_percent": {"Pt 5d": 53, "O 2p": 43, "La 5d": 1, "La 4f": 1, "the rest": 1}, "shares_of_the_lowest_empty_state_percent": {"Pt 5d": 61, "O 2p": 27, "La 5d": 4, "the rest": 8}}, "ground_state": {"method": "r²SCAN", "program": "our DFT code", "energy_above_hull_meV_per_atom": 36, "magnetic_order": "none"}, "notes_on_the_results": {"notes": ["The remaining notes are on the crystal's structure and ground state.", "Learned potentials relaxed some other structures of this formula and put them higher, and DFT didn't calculate them, so one may still be lower.", "In our tests on compounds of Rh, Ir, Pd, Pt or Au with oxygen or a halogen, so narrow a gap in r²SCAN was typically 45 to 65% narrower than HSE06's, which may itself be too wide."]}, "run_times": {"this_property": ["Our DFT code, r²SCAN single point with density of states (14 atoms, 180 k-points, 1,210-point k-mesh for the density of states): 27 s on 16 vCPUs (AMD EPYC)."]}}